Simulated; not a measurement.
{"series": "A molecule parts over two of the surface's atoms (the proton's relay: none; the surface: fluorinated bixbyite Y₂O₃(111), with 9.3 F per nm²; the atoms to which its halves are drawn: Y and O)", "what_changes": "the etchant", "about": "These values are gathered from the members' own records, and the series may have further members that aren't given here. A pair of members is compared in the methods that have both. The methods disagree on it if two put it in opposite orders, each by more than any stated margin, and it's otherwise too close to tell if one is within that margin. Signs are counted likewise. A percentage is null where the mean size is within the margin. Agreement between methods doesn't show that they're right.", "quantities": [{"quantity": "the largest rise on the whole way from the reactants to the products, any desorption included, in eV", "methods_and_checks": ["Plane-wave PAW DFT on slabs in the DFT code, with no zero-point terms. A learned potential proposed the structures, r²SCAN+rVV10 converged them, and any other method is a single point on those. This sort of step hasn't been checked against measurements. Where 17 saddles from the same search were set against experiments, mostly for small molecules on silicon and metals, r²SCAN+rVV10's energy from the gas was off by 0.38 eV on average (70% of their mean size), and too low in 16. RPBE has no dispersion term, so can put a state that dispersion binds, as it does a large adsorbed molecule, far too high. The methods' agreement is therefore also counted without it."], "members": [{"member": "HBr", "note": "No saddle was found. Its own record lists a doubt.", "r²SCAN+rVV10": 0.0}, {"member": "HCl", "note": "No saddle was found. Its own record lists a doubt.", "r²SCAN+rVV10": 0.0}, {"member": "HF", "note": "A path with no barrier was found. The rise from the adsorbed complex is unknown."}]}, {"quantity": "the reaction energy, in eV", "methods_and_checks": ["Plane-wave PAW DFT on slabs in the DFT code, with no zero-point terms. A learned potential proposed the structures, r²SCAN+rVV10 converged them, and any other method is a single point on those. This sort of step hasn't been checked against measurements. Where 17 saddles from the same search were set against experiments, mostly for small molecules on silicon and metals, r²SCAN+rVV10's energy from the gas was off by 0.38 eV on average (70% of their mean size), and too low in 16. RPBE has no dispersion term, so can put a state that dispersion binds, as it does a large adsorbed molecule, far too high. The methods' agreement is therefore also counted without it."], "members": [{"member": "HBr", "note": "Its own record lists a doubt. Its path ends as Br (on 1 Y) + H (on 1 O).", "r²SCAN+rVV10": -1.79, "HSE06-D3(BJ)": -1.86, "rev-vdW-DF2": -1.49, "RPBE": -1.0, "ωB97M-V": -1.8}, {"member": "HCl", "note": "Its own record lists a doubt. Its path ends as Cl (on 1 Y) + H (on 1 O).", "r²SCAN+rVV10": -1.7, "HSE06-D3(BJ)": -1.72, "rev-vdW-DF2": -1.42, "RPBE": -0.95, "ωB97M-V": -1.7}, {"member": "HF", "note": "Its own record lists a doubt. Its path ends as F (on 1 Y) + H (on 1 O).", "r²SCAN+rVV10": -1.63, "HSE06-D3(BJ)": -1.52, "rev-vdW-DF2": -1.41, "RPBE": -1.0, "ωB97M-V": -1.58}], "agreement": {"margin": 0.03, "all methods but RPBE": {"on_each_member's_sign": {"agree": 3, "disagree": 0}, "on_each_pair's_order": {"agree": 2, "disagree": 0, "too_close_to_tell": 1}}, "all methods": {"on_each_member's_sign": {"agree": 3, "disagree": 0}, "on_each_pair's_order": {"agree": 1, "disagree": 1, "too_close_to_tell": 1}}, "HSE06-D3(BJ) against r²SCAN+rVV10": {"on_each_member's_sign": {"agree": 3, "disagree": 0}, "on_each_pair's_order": {"agree": 3, "disagree": 0}, "mean_difference": 0.00667, "mean_absolute_difference_as_percent_of_the_mean_size": 3.9, "mean_absolute_difference_in_changes_between_members_as_percent_of_their_mean_size": 112.5}, "rev-vdW-DF2 against r²SCAN+rVV10": {"on_each_member's_sign": {"agree": 3, "disagree": 0}, "on_each_pair's_order": {"agree": 2, "disagree": 0, "too_close_to_tell": 1}, "mean_difference": 0.267, "mean_absolute_difference_as_percent_of_the_mean_size": 15.6, "mean_absolute_difference_in_changes_between_members_as_percent_of_their_mean_size": 50.0}, "ωB97M-V against r²SCAN+rVV10": {"on_each_member's_sign": {"agree": 3, "disagree": 0}, "on_each_pair's_order": {"agree": 3, "disagree": 0}, "mean_difference": 0.0133, "mean_absolute_difference_as_percent_of_the_mean_size": 1.2, "mean_absolute_difference_in_changes_between_members_as_percent_of_their_mean_size": 37.5}, "RPBE against r²SCAN+rVV10": {"on_each_member's_sign": {"agree": 3, "disagree": 0}, "on_each_pair's_order": {"agree": 1, "disagree": 1, "too_close_to_tell": 1}, "mean_difference": 0.723, "mean_absolute_difference_as_percent_of_the_mean_size": 42.4, "mean_absolute_difference_in_changes_between_members_as_percent_of_their_mean_size": 100.0}}}]}